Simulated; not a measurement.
{"reaction": "Pt(CO)4 → Pt(CO)3 + CO", "what": "Loss of CO from tetracarbonylplatinum as a neutral molecule, in the gas", "ligands": {"CO": "carbonyl"}, "about": "Each species is calculated as one uncharged molecule in vacuum, in its lowest form found, whatever its form in a real solid, liquid or vapour. Molecules are chosen to fill series, and some have never been made.", "series": ["Loss of CO from M(CO)4 as a neutral molecule, in the gas", "Loss of L from Pt(CO)3L as a neutral molecule, in the gas", "Loss of L from PtL4 as a neutral molecule, in the gas", "Loss of CO from Pt(CO)3Z (Z neutral) as a neutral molecule, in the gas", "Loss of CO from Pt(CO)ₙ as a neutral molecule, in the gas"], "method": {"program": "The DFT code, in Gaussian basis sets, with all electrons and scalar relativity (X2C).", "structures": "Shapes, conformers and spins were searched with the learned potential OrbMol-v2. The lowest few of each spin were then relaxed in PBE0-D3(BJ), which also gave the harmonic vibrations. That used x2c-TZVPPall on C and H, and the energies' basis on other atoms.", "energies": "Single points on those structures, each with a search for lower electronic states, in x2c-TZVPPall (quadruple zeta from K on) with added diffuse functions, and with no counterpoise correction. Open shells are unrestricted, and so is a singlet where that lowers it. Each species has the spin that is lowest in ωB97M-V, which is the main method. ωB97M(2) is a double hybrid.", "CCSD(T)": "On restricted Hartree–Fock orbitals, in x2c-TZVPPall, plus MP2's change on going to x2c-QZVPPall with added diffuse functions. Hf to Hg instead have cc-pwCVTZ-PP and cc-pwCVQZ-PP, with core potentials. The valence is correlated, with any shells just under it, and the rest is frozen. It isn't extrapolated to a complete basis.", "thermal_terms": "An ideal gas at 1 bar, of rigid rotors with PBE0-D3(BJ)'s unscaled harmonic vibrations. The entropy of modes under about 100 cm⁻¹ is damped by Grimme's formula. Only one conformer counts, so entropies and free energies of floppy molecules are rough. All the methods share these terms, and the spin–orbit shift.", "charges_and_bond_orders": "Intrinsic charges and spin populations come from the DFT code's own form of intrinsic atomic orbitals, and bond orders are Wiberg–Mayer indices in similar orbitals.", "spin_orbit_coupling": "Its shift is that of self-consistent two-component PBE0, in a triple-zeta basis with spin–orbit core potentials on heavy atoms. A light degenerate radical has its first-order lowering instead, and a free F, Cl or Br atom has its hydride's shift plus that lowering (an atom's from the DFT code's built-in PBE atom)."}, "check_against_measurements": "This reaction counts as unchecked, as the check had too few cases like it. On 25 measured binding enthalpies of neutral ligands (mostly CO on transition metals, and amines and ethers on group 13), ωB97M-V is off by a mean of 13 kJ/mol (12%), and misses the marks that were set beforehand.", "check_of_the_search": "Of 139 random reactions that were searched again, with 2.5 times the effort and other random starts, 0 of 263 species and 2 of 32 saddles came out over 4 kJ/mol lower. The largest fall in a barrier was 41 kJ/mol (13%). The reaction enthalpies moved by a mean of 0.1 kJ/mol (0.04%). That leaves out 1 whose repeat hadn't ended.", "products_less_reactants": {"enthalpy_at_298_K_kJ_per_mol": {"ωB97M-V": 46.6, "PBE0-D3(BJ)": 63.1, "r²SCAN-D4": 71.3, "ωB97M(2)": 59.9, "CCSD(T)": 45.8}, "agreement": "The 5 values agree on its sign. They span 25 kJ/mol, or 55% of ωB97M-V's.", "its_parts_kJ_per_mol": {"ωB97M-V electronic energy": 51.0, "spin–orbit shift": 0.9, "PBE0-D3(BJ) zero-point energy": -7.1, "heating to 298 K": 1.8}, "PBE0-D3(BJ)_entropy_at_298_K_J_per_mol_K": 155, "ωB97M-V_Gibbs_energy_at_1_bar_kJ_per_mol": {"298 K": 0, "500 K": -32, "700 K": -64}, "D3(BJ)_dispersion's_part_of_PBE0's_value_kJ_per_mol": 7.7}, "the_broken_bond_in_PBE0-D3(BJ)": {"ligand": "CO", "distances_Å": {"Pt–C": 1.951}, "bond_order": 0.67, "relaxed_force_constant_N_per_m": 211, "ligand's_intrinsic_charge_e": -0.21, "ligand's_Bader_charge_e": -0.08, "electronic_energy_to_part_the_unrelaxed_fragments_kJ_per_mol": 158, "their_relaxation_afterwards_kJ_per_mol": {"the rest": -90, "the ligand": -1}}, "ceilings_on_the_rate": {"method": "A rough ceiling, as no path was searched: the equilibrium constant, times the rate at which the two products would rejoin if every collision of hard spheres 5 Å across did so, and at most kT/h. A barrier to rejoining, a change of spin or the need to line up makes the real rate lower, perhaps by powers of ten. It's the forward rate alone, in the high-pressure limit, so a small molecule at a reactor's pressure can be far slower, and a surface far faster. The rates aren't checked against measurements, and an error of 10 kJ/mol changes one 8-fold at 300 °C. The methods share their entropies, whose error can be tenfold too, and isn't in the spread.", "200 °C": {"log10_of_the_rate_per_s": {"ωB97M-V": 13.0, "PBE0-D3(BJ)": 11.1, "r²SCAN-D4": 10.2, "ωB97M(2)": 11.5, "CCSD(T)": 13.0}, "spread_across_methods_in_powers_of_ten": 2.8, "at the cap that kT/h sets": ["CCSD(T)"], "in_ωB97M-V": {"set_by": "the products' parting", "ΔH_kJ_per_mol": 45, "log10_of_the_prefactor_of_exp(−ΔH/RT)_per_s": 17.9}}, "300 °C": {"log10_of_the_rate_per_s": {"ωB97M-V": 13.1, "PBE0-D3(BJ)": 12.3, "r²SCAN-D4": 11.6, "ωB97M(2)": 12.6, "CCSD(T)": 13.1}, "spread_across_methods_in_powers_of_ten": 1.5, "at the cap that kT/h sets": ["ωB97M-V", "CCSD(T)"]}, "400 °C": {"log10_of_the_rate_per_s": {"ωB97M-V": 13.1, "PBE0-D3(BJ)": 13.1, "r²SCAN-D4": 12.5, "ωB97M(2)": 13.1, "CCSD(T)": 13.1}, "spread_across_methods_in_powers_of_ten": 0.6, "at the cap that kT/h sets": ["ωB97M-V", "PBE0-D3(BJ)", "ωB97M(2)", "CCSD(T)"]}}, "species": [{"species": "Pt(CO)4", "name": "tetracarbonylplatinum", "formula": "C4O4Pt", "spin": "singlet", "starts_relaxed": {"by the learned potential": 16, "by DFT, until clearly higher": 1}, "in_PBE0-D3(BJ)": {"bonds_to_the_centre": [{"ligand": "CO", "count": 4, "distances_Å": {"Pt–C": 1.951}, "bond_order": 0.67, "relaxed_force_constant_N_per_m": 211, "ligand's_intrinsic_charge_e": -0.21}], "angles_degrees": {"C–Pt–C": [109]}, "centre's_charge_e": {"intrinsic": 0.85, "Bader": 0.33}, "dipole_moment_D": 0.0, "highest_filled_level_eV": -7.8, "orbital_gap_eV": 6.83, "zero_point_energy_kJ_per_mol": 81.7, "entropy_at_298_K_J_per_mol_K": 411, "strongest_harmonic_infrared_bands_[cm⁻¹,km/mol]": [[345, 228], [501, 59], [2141, 3093]], "atoms_Å": "Pt 0.000 0.000 0.000; C -1.881 -0.501 0.137; O -2.974 -0.793 0.217; C 0.611 0.705 1.714; O 0.966 1.114 2.710; C 0.210 1.366 -1.378; O 0.333 2.159 -2.179; C 1.059 -1.569 -0.473; O 1.674 -2.481 -0.748"}}, {"species": "Pt(CO)3", "name": "tricarbonylplatinum", "formula": "C3O3Pt", "spin": "singlet", "starts_relaxed": {"by the learned potential": 16, "by DFT, until clearly higher": 4}, "in_PBE0-D3(BJ)": {"bonds_to_the_centre": [{"ligand": "CO", "count": 3, "distances_Å": {"Pt–C": 1.922}, "bond_order": 0.76, "relaxed_force_constant_N_per_m": 251, "ligand's_intrinsic_charge_e": -0.17}], "angles_degrees": {"C–Pt–C": [120]}, "centre's_charge_e": {"intrinsic": 0.5, "Bader": 0.29}, "dipole_moment_D": 0.0, "highest_filled_level_eV": -7.8, "orbital_gap_eV": 4.86, "zero_point_energy_kJ_per_mol": 61.3, "entropy_at_298_K_J_per_mol_K": 369, "strongest_harmonic_infrared_bands_[cm⁻¹,km/mol]": [[377, 198], [469, 6], [523, 27], [2130, 2615]], "atoms_Å": "Pt 0.000 0.000 0.000; C 0.882 -1.120 -1.288; O 1.405 -1.782 -2.048; C 0.048 1.911 -0.196; O 0.077 3.040 -0.310; C -0.927 -0.791 1.485; O -1.476 -1.261 2.361"}}, {"species": "CO", "name": "carbon monoxide", "formula": "CO", "smiles": "[C-]#[O+]", "spin": "singlet"}], "run_times": ["search over shapes, conformers and spins, with the learned potential OrbMol-v2, 3 runs (2 to 9 atoms): 11 to 42 s each on 4 vCPUs (AMD EPYC, Intel Xeon).", "PBE0-D3(BJ) relaxations and vibrations, in the DFT code (9 atoms): 586 s on 8 vCPUs (AMD EPYC).", "single points in four functionals, with PBE0's charges and bond orders, in the DFT code (9 atoms): 117 s on 8 vCPUs (AMD EPYC).", "PBE0-D3(BJ) relaxations and vibrations, in the DFT code, 2 runs (2 to 7 atoms): 6 to 726 s each on 4 vCPUs (AMD EPYC).", "single points in four functionals, with PBE0's charges and bond orders, in the DFT code, 2 runs (2 to 7 atoms): 9 to 111 s each on 4 vCPUs (AMD EPYC).", "PBE0 single points without and with spin–orbit coupling, in the DFT code, 3 runs (2 to 9 atoms): 3 to 13 s each on 4 vCPUs (AMD EPYC).", "CCSD(T) in a triple-zeta basis, and MP2 in a quadruple-zeta one, in the DFT code, 2 runs (7 to 9 atoms): 72 to 236 s each on 16 vCPUs (AMD EPYC).", "CCSD(T) in a triple-zeta basis, and MP2 in a quadruple-zeta one, in the DFT code (2 atoms): 3 s on 4 vCPUs (AMD EPYC).", "PBE0-D3(BJ) single points of the two unrelaxed fragments, in the DFT code (7 atoms): 12 s on 4 vCPUs (AMD EPYC)."]}